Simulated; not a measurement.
{"formula": "La(H2PO2)3·H2O", "space_group": "P-1", "property": "band gap under pressure", "method": {"name": "r²SCAN+rVV10, from cells of slightly less and more volume with the shape and atoms relaxed, at 0 K", "program": "dft", "known_error": "In our tests of r²SCAN on nine mostly stiff crystals without moments, the gap's dE/d ln V was on average 1.0 eV from the measured one and its dE/dP 7 meV per GPa, though a soft crystal's error per GPa can be many times that."}, "notes": ["Its molecules, chains or layers are only weakly bound to one another, so the modulus, and any slope per GPa, is rough.", "The remaining notes are on the crystal's structure and ground state.", "The gap in r²SCAN+rVV10 is typically 20 to 30% too narrow, by our tests."], "values": {"gap_slope_with_pressure_meV_per_GPa": 46.4, "gap_slope_with_log_volume_eV": -1.13, "least_direct_gap_slope_with_log_volume_eV": -1.24, "hydrostatic_bulk_modulus_GPa": 24.3}, "structure": {"cell": {"a": 7.145, "b": 7.957, "c": 8.731, "alpha": 109.88, "beta": 98.14, "gamma": 105.62}, "sites": [["La", "2i", 0.1554, 0.3156, 0.3743], ["H", "2i", 0.0575, 0.354, 0.8759], ["H", "2i", 0.1758, 0.9964, 0.5497], ["H", "2i", 0.1905, 0.792, 0.4672], ["H", "2i", 0.2276, 0.1691, 0.9146], ["H", "2i", 0.3537, 0.6525, 0.9204], ["H", "2i", 0.3702, 0.8848, 0.8314], ["H", "2i", 0.4486, 0.5672, 0.1255], ["H", "2i", 0.4529, 0.8622, 0.2522], ["P", "2i", 0.0345, 0.187, 0.9064], ["P", "2i", 0.3509, 0.6914, 0.7744], ["P", "2i", 0.4668, 0.7039, 0.2859], ["O", "2i", -0.0075, 0.221, 0.0774], ["O", "2i", 0.1353, 0.8692, 0.5502], ["O", "2i", 0.1167, 0.9783, 0.2432], ["O", "2i", 0.1485, 0.5703, 0.6482], ["O", "2i", 0.2865, 0.6322, 0.3477], ["O", "2i", 0.3252, 0.2419, 0.6037], ["O", "2i", 0.4712, 0.3391, 0.291]], "relaxed_in": "r²SCAN+rVV10", "starting_structure": "a calculated one from the Materials Project"}, "ground_state": {"method": "r²SCAN+rVV10", "program": "dft", "energy_above_hull_meV_per_atom": 54, "band_gap_eV": 5.74, "magnetic_order": "none"}, "notes_on_the_results": {"notes": ["With 2% less and more volume (steps of 0.02 in ln V), and the shape and atoms relaxed, the pressure changes by +0.51 and −0.46 GPa, which is a bulk modulus of 24.3 GPa. Each 1% of volume changes a by 0.22%, b by 0.42% and c by 0.26%, and the angles too.", "The r²SCAN+rVV10 gap changes by +21 meV when squeezed and by −24 meV when stretched, so dE/d ln V is −1.13 eV and dE/dP is 46.4 meV per GPa.", "The least direct gap changes by +24 meV when squeezed and by −25 meV when stretched, so its dE/d ln V is −1.24 eV and its dE/dP is 51.0 meV per GPa."]}, "run_times": {"this_property": ["r²SCAN+rVV10 relaxation in a fixed cell, 11 runs (38 atoms, 96 k-points): from 20 s (1 step) to 69 s (7 steps) on 16 vCPUs (AMD EPYC), summing to 9.3 min.", "r²SCAN+rVV10 single point with band energies, 3 runs (38 atoms, 36 k-points, bands at 53 k-points): 13 to 15 s each on 16 vCPUs (AMD EPYC), summing to 42 s.", "Together these used 2.7 vCPU-hours."]}}